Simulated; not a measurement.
{"formula": "InGa4Sb5", "space_group": "R3m", "property": "effective masses", "method": {"name": "r²SCAN+rVV10 without spin–orbit coupling or phonons, as the bare bands' conductivity masses, averaged over each edge's carriers at 300 K", "program": "The DFT code and BoltzTraP2 26.3.1"}, "notes": ["A carrier's mass is the harmonic mean over directions.", "The distance to the next band is the least at one k-point, among the states within 0.1 eV of the edge.", "A density-of-states mass gives the effective density of states at 300 K, and can lie under the conductivity mass where a band isn't parabolic.", "Spin–orbit coupling on its heavy atoms can change the masses markedly.", "Spin–orbit coupling splits a degenerate valence top, and can make the holes' density-of-states mass lighter.", "The remaining notes are on the crystal's structure and ground state.", "With spin–orbit coupling a gap in r²SCAN+rVV10 is usually too narrow, so it needn't be nearer the real one than the gap without."], "caution": "Some of these results are doubtful; see the notes after them.", "structure": {"cell": {"a": 4.373, "c": 53.734}, "sites": [["In", "3a", 0, 0, 0], ["Ga", "3a", 0, 0, 0.1988], ["Ga", "3a", 0, 0, 0.4017], ["Ga", "3a", 0, 0, 0.5973], ["Ga", "3a", 0, 0, 0.8002], ["Sb", "3a", 0, 0, 0.0523], ["Sb", "3a", 0, 0, 0.248], ["Sb", "3a", 0, 0, 0.4509], ["Sb", "3a", 0, 0, 0.6463], ["Sb", "3a", 0, 0, 0.8495]], "relaxed_in": "r²SCAN+rVV10", "starting_structure": "a calculated one from the Materials Project"}, "values": {"electron_mass_mₑ": 0.025, "electron_masses_by_direction_mₑ": {"in the ab plane": 0.022, "along c": 0.032}, "electron_density_of_states_mass_mₑ": 0.02, "effective_density_of_conduction_states_at_300_K_per_cm3": 7.3e+16, "conduction_bottom_at": "Γ", "distance_to_the_next_conduction_band_eV": 0.14, "hole_mass_mₑ": 0.36, "hole_masses_by_direction_mₑ": {"in the ab plane": 0.26, "along c": 1.6}, "hole_density_of_states_mass_mₑ": 0.81, "effective_density_of_valence_states_at_300_K_per_cm3": 1.8e+19, "valence_top_at": "Γ", "distance_to_the_next_valence_band_eV": 0.0}, "ground_state": {"method": "r²SCAN+rVV10", "program": "dft", "energy_above_hull_meV_per_atom": 15, "magnetic_order": "none"}, "notes_on_the_results": {"notes": ["Two bands meet at the valence top.", "Spin–orbit coupling may invert these bands, which would make these masses false.", "The remaining notes are on the crystal's structure and ground state.", "In r²SCAN+rVV10, a gap as narrow as this crystal's is often half the real one, or less."], "on_the_method": {"known_error": "Spin–orbit coupling takes much of this crystal's gap, so these masses can be far off, which our tests don't cover."}}, "run_times": {"this_property": ["r²SCAN+rVV10 single point with band energies (10 atoms, 100 k-points, bands at 28 k-points): 21 s on 4 vCPUs (AMD EPYC).", "r²SCAN+rVV10 single point with band energies, 5 runs (10 atoms, 100 k-points): from 18 s (bands at 176 k-points) to 47 s (bands at 320 k-points) on 16 vCPUs, summing to 2.2 min.", "BoltzTraP2, band interpolation and Boltzmann transport (10 atoms, 7 bands, 509 irreducible k-points): 13 s on 4 vCPUs (AMD EPYC).", "Together these used 38 vCPU-minutes."]}}